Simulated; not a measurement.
{"formula": "V2CrIr2CuAl2", "space_group": "P-4m2", "property": "plasma frequency and Fermi velocity", "method": {"name": "r²SCAN", "program": "The DFT code and BoltzTraP2 26.3.1", "known_error": "In our tests on 28 metals, its plasma frequencies missed the measured ones by 13% in the median and were mostly too high, most of all in the magnets Fe and FeSn, at 1.7 and 2.6 times the measured."}, "notes": ["BoltzTraP2 interpolated the bands from 243 irreducible k-points. The sums over the Fermi surface are at 300 K, without spin–orbit coupling. The plasma frequency is Drude's, unscreened. All electrons are taken to have one mean free path λ, which isn't calculated. Correlations that make electrons heavier are left out.", "These are the figures of the magnetic order that is given, and can change much with that order.", "The remaining notes are on the crystal's structure and ground state.", "r²SCAN puts the magnetic metals Cr, Fe and Co too low in energy beside many of their compounds, so one that has been made can seem unstable, most of all where that element is among its competing phases.", "r²SCAN can give a metal moments that are too large, or that the real one lacks, and can choose the wrong order."], "structure": {"cell": {"a": 4.192, "c": 6.04}, "sites": [["V", "2g", 0, 0.5, 0.2375], ["Cr", "1a", 0, 0, 0], ["Ir", "1b", 0.5, 0.5, 0], ["Ir", "1d", 0, 0, 0.5], ["Cu", "1c", 0.5, 0.5, 0.5], ["Al", "2g", 0, 0.5, 0.7407]], "relaxed_in": "r²SCAN", "starting_structure": "a calculated one from the Open Quantum Materials Database"}, "values": {"plasma_frequency_eV": 2.49, "rms_fermi_velocity_1e5_m_per_s": 2.85, "resistivity_times_mean_free_path_1e-16_ohm_m2": 25.7, "lowest_plasma_frequency_eV": 0.82, "highest_plasma_frequency_eV": 2.99, "resistivity_times_mean_free_path_along_best_axis_1e-16_ohm_m2": 18.0, "resistivity_times_mean_free_path_along_worst_axis_1e-16_ohm_m2": 181}, "ground_state": {"method": "r²SCAN", "program": "dft", "energy_above_hull_meV_per_atom": 62, "magnetic_order": "antiferromagnetic"}, "notes_on_the_results": {"notes": ["The plasma frequency is 2.99 eV in the ab plane and 0.82 along c, with a root mean square of 2.49. On their own k-mesh, these sums have 0.39 states per eV and atom at the Fermi level.", "The resistivity times λ is 18.0 × 10⁻¹⁶ Ω m² in the ab plane and 181 along c, with a harmonic mean of 25.7."]}, "run_times": {"this_property": ["r²SCAN single point with band energies, 5 runs (16 atoms, 392 k-points, spin-polarised): from 34 s (bands at 50 k-points) to 1.8 min (bands at 320 k-points) on 16 vCPUs (AMD EPYC), summing to 5.4 min.", "BoltzTraP2, band interpolation and Boltzmann transport, 3 runs (16 atoms, 18 bands): from 4 s (50 irreducible k-points) to 6 s (243 irreducible k-points) on 4 vCPUs (AMD EPYC), summing to 14 s.", "Together these used 87 vCPU-minutes."]}}